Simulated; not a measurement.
{"formula": "Ti11Se4", "space_group": "C2/m", "property": "vacancy", "of": {"defect": "Ti vacancy", "charge": 0}, "method": {"name": "r²SCAN supercell, relaxed in a fixed cell", "program": "dft", "known_error": "In 25 pure metals the vacancy's energy was 0.3 eV from the measured one on average and up to 1.1 eV off; no alloy or metallic compound was checked, and of magnetic compounds only two oxides, whose O vacancies were 0.3 and 0.9 eV too high."}, "notes": ["An element's sites are numbered in the order in which the structure lists them.", "The remaining notes are on the crystal's structure and ground state.", "r²SCAN can give a metal moments that are too large, or that the real one lacks, and can choose the wrong order."], "values": {"formation_energy_with_its_atom_put_in_its_element_eV": null, "element_as": null, "change_of_net_moment_muB": null}, "structure": {"cell": {"a": 25.611, "b": 3.431, "c": 19.249, "beta": 117.97}, "sites": [["Ti", "2a", 0, 0, 0], ["Ti", "4i", 0.0033, 0, 0.2472], ["Ti", "4i", 0.0242, 0, 0.4335], ["Ti", "4i", 0.0839, 0, 0.935], ["Ti", "4i", 0.117, 0, 0.1963], ["Ti", "4i", 0.1173, 0, 0.7102], ["Ti", "4i", 0.1449, 0, 0.3958], ["Ti", "4i", 0.1606, 0, 0.5822], ["Ti", "4i", 0.1996, 0, 0.0991], ["Ti", "4i", 0.2117, 0, 0.93], ["Ti", "4i", 0.271, 0, 0.4652], ["Ti", "4i", 0.2779, 0, 0.2934], ["Ti", "4i", 0.2896, 0, 0.6554], ["Ti", "4i", 0.4026, 0, 0.1668], ["Ti", "4i", 0.4029, 0, 0.9374], ["Ti", "4i", 0.4319, 0, 0.4284], ["Ti", "4i", 0.4883, 0, 0.8745], ["Se", "4i", 0.304, 0, 0.8002], ["Se", "4i", 0.3097, 0, 0.1849], ["Se", "4i", 0.3309, 0, 0.0101], ["Se", "4i", 0.3904, 0, 0.5321], ["Se", "4i", 0.4098, 0, 0.7203], ["Se", "4i", 0.4694, 0, 0.321]], "relaxed_in": "r²SCAN", "starting_structure": "a calculated one from the Materials Project"}, "ground_state": {"method": "r²SCAN", "program": "dft", "energy_above_hull_meV_per_atom": 1, "magnetic_order": "antiferromagnetic"}, "notes_on_the_results": {"notes": ["Its energy isn't settled. Its run on the final, finer k-points didn't finish, which leaves only its energy on the relaxation's. In a supercell of 180 atoms that repeats every 13.7 Å, the calculation gave 0.85 eV for the vacancy on Ti9, against ω-Ti (space group P6/mmm, lower in r²SCAN than its usual form). The cell's net moment changed by 0.47 μB. A lone vacancy's energy in this crystal may be very different, so nothing here counts as a value. A learned potential (PET-OMat) gave DFT its first guess."]}, "run_times": {"this_property": ["Choice of a supercell: 1 s on 16 vCPUs (Intel Xeon).", "The learned potential PET-OMat, relaxations of a supercell with a vacancy (179 atoms, 17 defect positions): 79 s on 16 vCPUs (AMD EPYC).", "r²SCAN relaxation in a fixed cell, 12 runs (8 k-points, spin-polarised): from 6.5 min to 18 min (both of those: 179 atoms, 5 steps) on 32 vCPUs, summing to 2.3 h.", "r²SCAN single point (90 atoms, 120 k-points, spin-polarised): 22 min on 32 vCPUs (AMD EPYC).", "r²SCAN single point, 12 runs (spin-polarised): from 2.9 min (90 atoms, 16 k-points) to 31 min (179 atoms, 8 k-points) on 16 vCPUs, summing to 2.6 h.", "r²SCAN single point, out of memory (179 atoms, 60 k-points, spin-polarised): 24 s on 16 vCPUs (Intel Xeon).", "Together these used 126 vCPU-hours.", "Its runs, timed or not, include those on the perfect crystal, but not any shared ones behind its element's energy."]}}